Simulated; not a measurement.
{"formula": "SrCaSn2", "space_group": "P4/mmm", "property": "optical response and colour of a metal", "method": {"name": "r²SCAN", "program": "dft", "known_error": "In our tests on 21 metals, its reflectance near 633 nm missed the measured one by 4 percentage points in the median, but by 19 to 28 in copper, TiN and AuAl₂, and in an earlier test by 38 in VN."}, "notes": ["The spectrum is that of independent particles, without local fields or spin–orbit coupling. The free electrons' damping isn't calculated, but taken as 0.1 eV. The transitions between bands are smeared by 0.1 eV, and their lifetimes, which would smooth peaks and dips, are left out.", "The lowest plasmon is taken as the first energy at which ε₁ rises through zero with an ε₂ under 2, or under 5 if that zero is sharp. The strongest peak of energy loss can lie far higher. Over 8 eV ε₁ often grazes zero, so the plasmon can be many eV wide, and another zero could have counted. Its energy hasn't been tested against measurement."], "structure": {"cell": {"a": 5.056, "c": 4.682}, "sites": [["Sr", "1a", 0, 0, 0], ["Ca", "1c", 0.5, 0.5, 0], ["Sn", "2e", 0, 0.5, 0.5]], "relaxed_in": "r²SCAN", "starting_structure": "a calculated one from the Alexandria database"}, "values": {"unscreened_plasma_energy_of_free_electrons_eV": 5.53, "least_unscreened_plasma_energy_over_polarisations_eV": 2.72, "polarisation_of_plasmon_and_onset": "across c", "lowest_plasmon_eV": 11.8, "interband_onset_eV": null, "reflectance_percent": {"450 nm": 40, "550 nm": 53, "633 nm": 63, "650 nm": 65}, "permittivity_at_633_nm": {"ε1": -5.6, "ε2": 7.3}, "dip_in_reflectance": {"wavelength_nm": 470, "reflectance_percent": 40}, "interband_ε2": {"0.5 eV": 20, "0.75 eV": 15, "1 eV": 17, "1.25 eV": 17, "1.5 eV": 13, "2 eV": 6.8, "3 eV": 9.9, "5 eV": 6.2}, "plasmonic_quality_−ε1/ε2_at_633_nm": 0.76, "colour_CIELAB": {"L*": 78, "a*": 5, "b*": 14, "C*": 14}, "sunlight_absorbed_by_an_opaque_piece_percent": 38, "daylight_through_a_10_nm_film_percent": 46, "width_of_hyperbolic_range_eV": 0.09, "absorption_of_a_small_sphere_in_water_um2_per_um3": {"400 to 700 nm": 27, "700 to 1350 nm": 4.5}, "mean_interband_ε2_from_800_to_2500_nm": 16}, "ground_state": {"method": "r²SCAN", "program": "dft", "energy_above_hull_meV_per_atom": 112, "magnetic_order": "none"}, "notes_on_the_results": {"notes": ["A reflectance is a flat surface's at normal incidence, and the colour is that of its mirror reflection in daylight. They and ε are means over polarisations. The film is free-standing, and the sunlight is AM1.5G. The sphere is far smaller than the wavelength, and a value for a range is a mean over photon energy. The dip is the lowest clear local minimum from 390 to 750 nm, and its place is only rough.", "The crystal is so anisotropic that the film is calculated from the whole tensor of ε, and not from its mean. The film's value is the daylight that passes through flat grains which are much wider than the wavelength, averaged over all their orientations, for unpolarised light that falls face on. A single crystal 10 nm thick would pass 43 to 52%, depending on its orientation. A film whose grains are far smaller than its thickness would pass 46%, by Bruggeman's effective medium. We haven't tested either model of the grains against a measured film, and grains of a size between them can give a value outside both.", "The free electrons' plasma energy is 5.53 eV (6.5 across c and 2.7 along c). The plasmon is given for light polarised across c, where the crystal conducts best. With the transitions between bands, the lowest plasmon lies at 11.80 eV, where that polarisation's ε₁ rises through zero and ε₂, with the free electrons' part, is 0.33.", "Up to 8 eV, the mean ε₂ of the transitions between bands has a local peak of 9.9 at 3.4 eV. For light polarised across c, the ε₂ of the transitions between bands is already over 1 at 0.3 eV, the lowest energy that is looked at, so no onset is given. A clear window, in which it stays under 1 just above the plasmon, is looked for only where the plasmon lies under 5 eV.", "At 633 nm, by axis, ε is −10 + 5.9i across c and 3.8 + 10i along c. Depending on the polarisation, it reflects 76% across c and 37% along c, a contrast of 38 points by the unrounded values.", "Between 0.5 and 5 eV, a small sphere of it in water absorbs with its most prominent peak at 2.44 eV, where its cross-section for each volume is 36 μm² per μm³ and ε is −3.4 + 5.5i for the polarisation that absorbs most. By 5 eV that cross-section has risen further, to 89. The sphere's plasmon needs ε₁ near −3.5 and a small ε₂.", "From 0.82 eV to 0.91 eV the crystal is hyperbolic: ε₁ is negative for one polarisation and positive for another, and in both larger in size than ε₂. The loss matters least at 0.88 eV, where ε is −52 + 24i across c and 14 + 13i along c. Its lower end is set by the positive ε₁, and just beyond it ε is 10 + 10i along c. Its upper end is set by the positive ε₁, and just beyond it ε is 15 + 15i along c.", "The remaining notes are on the crystal's structure and ground state.", "Another structure of this formula, one from Alexandria in space group Pmc2_1, lies 81 meV per atom below the crystal."]}, "run_times": {"this_property": ["r²SCAN single point with independent-particle optics (4 atoms, 490 k-points, 245-point k-mesh for the optics, 69 bands, k·p interpolation between the k-points): 49 s on 4 vCPUs (Intel Xeon)."]}}